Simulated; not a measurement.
{"formula": "ZnGa8Al2", "space_group": "P4/mmm", "property": "relaxed structure and formation energy", "method": {"name": "r²SCAN", "program": "dft", "known_error": "On alloys and other crystals with few anions or none in our tests, it missed measured formation enthalpies by 0.05 eV per atom and volumes by 1.5% on average. Its competing phases and elements may have used any of our builds. Put on one zero, their energies agreed within 0.13 meV per atom in nine of ten, but about one magnetic run in fifty ended in another state."}, "notes": ["DFT took every step of the relaxation. No distortion of lower symmetry was looked for, except any that an order of spins or orbitals brings, so the crystal may be unstable against one.", "The hull is built from a list of measured and predicted phases of these elements, in the same method. Most of those were relaxed by a learned potential and then loosely by DFT, which in a few left the potential's cell as it was.", "The states at the Fermi level are averaged over about 0.1 eV.", "A label such as Ga1 counts that element's sites, in the structure's order.", "The formation energy is relative to hcp Zn, α-Ga and fcc Al.", "Our list of phases has no other structure of this formula, so none was compared."], "caution": "Some of these results are doubtful; see the notes after them.", "values": {"formation_energy_eV_per_atom": 0.154, "energy_above_hull_meV_per_atom": 154, "cohesive_energy_eV_per_atom": 2.7, "band_gap_eV": 0.0, "states_at_fermi_level_per_eV_per_atom": 0.37, "unenhanced_sommerfeld_coefficient_mJ_per_K2_per_mol_of_atoms": 0.87, "density_g_per_cm3": 5.77, "volume_Å3_per_atom": 17.71, "magnetic_order": "none", "dimensions_of_bonding": 3, "is_polar": false, "nearest_neighbours_Å": {"Zn–Ga": 2.63, "Ga–Ga": 2.76, "Ga–Al": 2.82}, "neighbours": {"Zn": "8 Ga at 2.63 Å and 2 Al at 3.21 Å", "Ga1": "4 Al at 2.82 Å and 8 Ga (4 at 2.92 and 4 at 3.13 Å)", "Ga2": "8 Ga (4 at 2.76 and 4 at 2.92 Å) and 4 Al at 3.14 Å [distorted cuboctahedron]", "Ga3": "2 Zn at 2.63 Å, 7 Ga (2 at 2.76, 1 at 2.85 and 4 at 3.13 Å) and 2 Al at 2.85 Å", "Al": "12 Ga (4 at 2.82, 4 at 2.85 and 4 at 3.14 Å) and 1 Zn at 3.21 Å"}, "shortest_distances_of_other_pairs_Å": {"Al–Al": 3.5}, "lowest_mixture_of_other_formulas": [{"formula": "Ga", "share_of_atoms": 0.727}, {"formula": "Al", "share_of_atoms": 0.182}, {"formula": "Zn", "share_of_atoms": 0.091}], "energy_above_that_mixture_meV_per_atom": 154, "lower_form_from_a_second_start": {"space_group": "P4/mmm", "cell": {"a": 3.984, "c": 12.113}, "sites": [["Zn", "1a", 0, 0, 0], ["Ga", "2e", 0, 0.5, 0.5], ["Ga", "2h", 0.5, 0.5, 0.317], ["Ga", "4i", 0, 0.5, 0.1465], ["Al", "2g", 0, 0, 0.3275]]}}, "structure": {"cell": {"a": 4.431, "c": 9.919}, "sites": [["Zn", "1a", 0, 0, 0], ["Ga", "2e", 0, 0.5, 0.5], ["Ga", "2h", 0.5, 0.5, 0.3089], ["Ga", "4i", 0, 0.5, 0.1435], ["Al", "2g", 0, 0, 0.3236]], "relaxed_in": "r²SCAN", "before_relaxation": {"source": "a calculated one from the Alexandria database", "space_group": "P4/mmm", "cell": {"a": 4.653, "c": 9.494}, "sites": [["Zn", "1a", 0, 0, 0], ["Ga", "2e", 0, 0.5, 0.5], ["Ga", "2h", 0.5, 0.5, 0.3194], ["Ga", "4i", 0, 0.5, 0.1494], ["Al", "2g", 0, 0, 0.3353]]}}, "notes_on_the_results": {"notes": ["Started from a learned potential's guess instead, DFT relaxes the crystal into another form, with space group P4/mmm and 17.48 Å³ per atom, which is 35 meV per atom lower, and which the energy above the hull doesn't count.", "Neighbours in that form: Zn has 8 Ga at 2.67 Å [distorted cube]. Ga1 has 8 Ga (4 at 2.82 and 4 at 2.98 Å) and 4 Al at 2.89 Å [cuboctahedron]. Ga2 has 4 Al at 2.82 Å and 8 Ga (4 at 2.87 and 4 at 2.98 Å) [cuboctahedron]. Ga3 has 2 Zn at 2.67 Å, 6 Ga (4 at 2.82 and 2 at 2.87 Å) and 2 Al at 2.96 Å. Al has 12 Ga (4 at 2.82, 4 at 2.89 and 4 at 2.96 Å) [cuboctahedron]. The shortest Zn–Al distance is 3.97 Å, Zn–Zn 3.98 Å and Al–Al 3.98 Å.", "The other values and the later notes are of the crystal, and not of that form.", "No moments survive from a start with parallel spins."]}, "run_times": {"relaxation_and_ground_state": ["The learned potential PET-MAD, first guess at the structure, which DFT may not use (11 atoms): 14 s on 4 vCPUs (AMD EPYC).", "r²SCAN single point, 7 runs (11 atoms): from 11 s (243 k-points, light settings) to 27 s (192 k-points, spin-polarised, light settings) on 4 vCPUs (Intel Xeon), summing to 2.0 min.", "r²SCAN relaxation, 4 runs (11 atoms): from 3 s (196 k-points, 5 steps) to 8 s (243 k-points, 7 steps) on 16 vCPUs, summing to 25 s.", "r²SCAN relaxation (11 atoms, 64 k-points, 5 steps): 16 s on 4 vCPUs (Intel Xeon).", "r²SCAN single point with band energies (11 atoms, 256 k-points, bands at 126 k-points): 12 s on 16 vCPUs (Intel Xeon).", "Together these used 20 vCPU-minutes."]}}